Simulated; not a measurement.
{"formula": "K2SnP2O7", "space_group": "P2_1/c", "property": "electric field gradients and quadrupole couplings", "method": {"name": "r²SCAN", "program": "dft", "known_error": "In our tests on 74 crystals, 83 quadrupole couplings of various elements lay typically 10% from the measured ones, and within 25% four times in five, though small ones can be far off."}, "notes": ["The gradients are for atoms at rest. Vzz is the tensor's principal value of largest size. A coupling is the size of eQVzz/h, for the isotope's tabulated quadrupole moment Q (Stone, IAEA, INDC(NDS)-0833, 2021). A site's number counts its element's sites in the structure's order.", "Spin–orbit coupling is left out, which can move the gradients at and beside Sn. In our tests it moved some heavy elements' by next to nothing, and Bi's in Bi₂Se₃ by over half.", "The remaining notes are on the crystal's structure and ground state.", "The gap in r²SCAN is typically 20 to 30% too narrow, by our tests."], "structure": {"cell": {"a": 9.826, "b": 6.751, "c": 13.085, "beta": 117.51}, "sites": [["K", "4e", 0.0152, 0.1265, 0.1481], ["K", "4e", 0.4735, 0.6449, 0.6573], ["Sn", "4e", 0.2489, 0.1626, 0.4965], ["P", "4e", 0.1382, 0.6312, 0.1483], ["P", "4e", 0.3483, 0.6369, 0.8546], ["O", "4e", 0.0063, 0.0229, 0.367], ["O", "4e", 0.1134, 0.6902, 0.5746], ["O", "4e", 0.2132, 0.7025, 0.283], ["O", "4e", 0.2567, 0.0158, 0.6443], ["O", "4e", 0.3204, 0.0518, 0.2876], ["O", "4e", 0.3328, 0.6106, 0.966], ["O", "4e", 0.4965, 0.7441, 0.8781]], "relaxed_in": "r²SCAN", "starting_structure": "a calculated one from the Materials Project"}, "values": {"sites": {"K1": {"Vzz_1e21_V_per_m2": 2.51, "asymmetry": 0.53, "Vzz_axis": "at 87° to its shortest bond (to O)", "isotope": "39K", "quadrupole_coupling_size_MHz": 3.66, "highest_NQR_line_MHz": 1.91}, "K2": {"Vzz_1e21_V_per_m2": 1.96, "asymmetry": 0.61, "Vzz_axis": "at 79° to its shortest bond (to O)", "isotope": "39K", "quadrupole_coupling_size_MHz": 2.85, "highest_NQR_line_MHz": 1.51}, "Sn": {"Vzz_1e21_V_per_m2": -24.0, "asymmetry": 0.02}, "P1": {"Vzz_1e21_V_per_m2": 6.24, "asymmetry": 0.64}, "P2": {"Vzz_1e21_V_per_m2": 5.87, "asymmetry": 0.53}, "O1": {"Vzz_1e21_V_per_m2": 8.16, "asymmetry": 0.28, "isotope": "17O", "quadrupole_coupling_size_MHz": 5.05, "highest_NQR_line_MHz": 1.49}, "O2": {"Vzz_1e21_V_per_m2": 7.5, "asymmetry": 0.12, "isotope": "17O", "quadrupole_coupling_size_MHz": 4.65, "highest_NQR_line_MHz": 1.39}, "O3": {"Vzz_1e21_V_per_m2": 12.7, "asymmetry": 0.46, "isotope": "17O", "quadrupole_coupling_size_MHz": 7.85, "highest_NQR_line_MHz": 2.27}, "O4": {"Vzz_1e21_V_per_m2": 9.5, "asymmetry": 0.53, "isotope": "17O", "quadrupole_coupling_size_MHz": 5.88, "highest_NQR_line_MHz": 1.68}, "O5": {"Vzz_1e21_V_per_m2": 7.49, "asymmetry": 0.07, "isotope": "17O", "quadrupole_coupling_size_MHz": 4.64, "highest_NQR_line_MHz": 1.39}, "O6": {"Vzz_1e21_V_per_m2": 9.04, "asymmetry": 0.48, "isotope": "17O", "quadrupole_coupling_size_MHz": 5.6, "highest_NQR_line_MHz": 1.61}, "O7": {"Vzz_1e21_V_per_m2": 8.38, "asymmetry": 0.27, "isotope": "17O", "quadrupole_coupling_size_MHz": 5.19, "highest_NQR_line_MHz": 1.54}}}, "ground_state": {"method": "r²SCAN", "program": "dft", "energy_above_hull_meV_per_atom": 0, "magnetic_order": "none"}, "run_times": {"this_property": ["r²SCAN single point with electric field gradients (48 atoms, 48 k-points): 21 s on 16 vCPUs (AMD EPYC)."]}}